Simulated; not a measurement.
{"formula": "ZnMnCr4Te8", "space_group": "F-43m", "property": "band gap", "method": {"name": "HSE06, without phonons or spin–orbit coupling", "program": "dft", "known_error": "In our tests on 44 magnetic insulators of 3d metals, HSE06 missed the measured gap, mostly an edge of absorption, by 0.7 eV on average, and was usually too wide."}, "notes": ["The least direct gap is taken within one spin.", "Spin–orbit coupling, which is left out, may narrow or close this gap.", "In our tests on 257 tellurides, it took 0.2 eV off the gap in the median, and up to 0.6.", "HSE06's band edges were sought on its k-mesh, at points where the ground state's bands lie at or near their edges, and where its own levels pointed to a narrower gap. So a place that symmetry doesn't fix is usually taken from those bands, and is only rough.", "HSE06 can open a false gap in a magnetic chalcogenide, pnictide or intermetallic compound of V, Cr, Fe, Co or Ni that is really a metal, or make a real gap far too wide: in one of our tests three times the measured one.", "HSE06 with spin–orbit coupling isn't set up here for magnets.", "Coordinates of k are in the reciprocal axes of the conventional cell.", "The remaining notes are on the crystal's structure and ground state.", "r²SCAN+rVV10 can choose the wrong magnetic order, or give one to a crystal that really has none."], "caution": "The crystal's structure or ground state is in some doubt; see the notes after the results.", "values": {"band_gap_eV": 0.34, "gap_type": "indirect", "valence_top_at": "Γ", "conduction_bottom_at": "near k = (1, 0.14, 0.14)", "least_direct_gap_eV": 1.05, "least_direct_gap_at": "near k = (0.58, 0, 0)", "band_gap_with_spin_orbit_eV": null}, "structure": {"cell": {"a": 11.404}, "sites": [["Zn", "4a", 0, 0, 0], ["Mn", "4c", 0.25, 0.25, 0.25], ["Cr", "16e", 0.6251, 0.6251, 0.6251], ["Te", "16e", 0.3852, 0.3852, 0.3852], ["Te", "16e", 0.8658, 0.8658, 0.8658]], "relaxed_in": "r²SCAN+rVV10", "starting_structure": "a guess, made by putting other elements into another crystal's structure, and relaxing or resizing it with learned potentials"}, "ground_state": {"method": "r²SCAN+rVV10", "program": "dft", "energy_above_hull_meV_per_atom": 0, "band_gap_eV": 0.07, "band_gap_with_spin_orbit_eV": 0.0, "magnetic_order": "ferromagnetic"}, "notes_on_the_results": {"notes": ["Both edges belong to the majority spin.", "The remaining notes are on the crystal's structure and ground state.", "The gap depends on the magnetic order: on the k-points of the final runs in r²SCAN+rVV10, an order with opposed spins at +14.5 meV per Mn or Cr atom has a gap about 0.4 eV wider than the given order's.", "Calculated moments can open a gap as narrow as this crystal's in one that is really a metal, as r²SCAN's do in TaSe₂, though a real gap may also be wider."]}, "run_times": {"this_property": ["HSE06 single point with band energies (14 atoms, 3×3×3 k-mesh, bands at 6 k-points, spin-polarised): 1.9 min on 16 vCPUs (AMD EPYC).", "PBEsol+U single point, 6 runs (14 atoms, 2×2×2 k-mesh, spin-polarised): 8 to 21 s each on 4 vCPUs (AMD EPYC), summing to 89 s.", "PBEsol+U search for the lowest filling of the orbitals (14 atoms, 2×2×2 k-mesh, spin-polarised, light settings): 3.2 min on 4 vCPUs (AMD EPYC).", "HSE06 single point with band energies (14 atoms, 3×3×3 k-mesh, bands at 6 k-points, spin-polarised): 4.4 min on 16 vCPUs (AMD EPYC).", "Together these used 2.0 vCPU-hours."]}}